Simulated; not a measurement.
{"formula": "Sc2VCo2", "space_group": "C2/c", "property": "plasma frequency and Fermi velocity", "method": {"name": "r²SCAN", "program": "The DFT code and BoltzTraP2 26.3.1", "known_error": "In our tests on 28 metals, its plasma frequencies missed the measured ones by 13% in the median and were mostly too high, most of all in the magnets Fe and FeSn, at 1.7 and 2.6 times the measured."}, "notes": ["BoltzTraP2 interpolated the bands from 946 irreducible k-points. The sums over the Fermi surface are at 300 K, without spin–orbit coupling. The plasma frequency is Drude's, unscreened. All electrons are taken to have one mean free path λ, which isn't calculated. Correlations that make electrons heavier are left out.", "These are the figures of the magnetic order that is given, and can change much with that order.", "The remaining notes are on the crystal's structure and ground state.", "r²SCAN puts the magnetic metals Cr, Fe and Co too low in energy beside many of their compounds, so one that has been made can seem unstable, most of all where that element is among its competing phases."], "caution": "The crystal's structure or ground state is in some doubt; see the notes after the results.", "values": {"plasma_frequency_eV": 2.21, "rms_fermi_velocity_1e5_m_per_s": 1.91, "resistivity_times_mean_free_path_1e-16_ohm_m2": 21.4, "lowest_plasma_frequency_eV": 1.76, "highest_plasma_frequency_eV": 2.81, "resistivity_times_mean_free_path_along_best_axis_1e-16_ohm_m2": 14.7, "resistivity_times_mean_free_path_along_worst_axis_1e-16_ohm_m2": 32.4, "spin_polarisation_of_current_percent": -15}, "structure": {"cell": {"a": 8.895, "b": 5.233, "c": 6.979, "beta": 101.59}, "sites": [["Sc", "8f", 0.1476, 0.1271, 0.1472], ["V", "4e", 0, 0.6053, 0.25], ["Co", "8f", 0.1368, 0.3594, 0.5005]], "relaxed_in": "r²SCAN", "starting_structure": "a calculated one from the Alexandria database"}, "ground_state": {"method": "r²SCAN", "program": "dft", "energy_above_hull_meV_per_atom": 116, "magnetic_order": "ferrimagnetic", "kind_of_order_is_decided_in_this_method": false}, "notes_on_the_results": {"notes": ["The plasma frequency is 2.81 eV at 6° from a, 1.90 at 6° from the normal to the ab plane and 1.76 along b, with a root mean square of 2.21.", "The resistivity times λ is 14.7 × 10⁻¹⁶ Ω m² at 6° from a, 24.4 at 6° from the normal to the ab plane and 32.4 along b, with a harmonic mean of 21.4.", "The mean plasma frequency is 1.43 eV for the majority spin and 1.67 eV for the minority spin, which add in squares. In these sums the two spins have 0.50 and 0.31 states per eV and atom, with root-mean-square velocities of 1.58 and 2.35 × 10⁵ m/s. With one relaxation time, the current's spin polarisation is 15%, in favour of the minority spin.", "The remaining notes are on the crystal's structure and ground state.", "The magnetic order is undecided, since the lowest states are too close to rank with confidence. DFT often gives a metal weak moments that the real one lacks, so this one's may not be real."]}, "run_times": {"this_property": ["r²SCAN single point with band energies, 6 runs (10 atoms, 600 k-points, spin-polarised): from 39 s (bands at 140 k-points) to 52 s (bands at 473 k-points) on 16 vCPUs (AMD EPYC), summing to 4.7 min.", "BoltzTraP2, band interpolation and Boltzmann transport, 3 runs (10 atoms): from 5 s (18 bands, 140 irreducible k-points) to 8 s (19 bands, 946 irreducible k-points) on 4 vCPUs (Intel Xeon), summing to 18 s.", "Together these used 76 vCPU-minutes."]}}